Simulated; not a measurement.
{"formula": "Ba6Te3Se2S", "space_group": "C2/m", "property": "band gap under pressure", "method": {"name": "r²SCAN+rVV10, from cells of slightly less and more volume with the shape and atoms relaxed, at 0 K", "program": "dft", "known_error": "In our tests of r²SCAN on nine mostly stiff crystals without moments, the gap's dE/d ln V was on average 1.0 eV from the measured one and its dE/dP 7 meV per GPa, though a soft crystal's error per GPa can be many times that."}, "notes": ["The slopes leave out spin–orbit coupling, which can change them.", "The remaining notes are on the crystal's structure and ground state.", "The gap in r²SCAN+rVV10 is typically 20 to 30% too narrow, by our tests.", "With spin–orbit coupling a gap in r²SCAN+rVV10 is usually too narrow, so it needn't be nearer the real one than the gap without."], "values": {"gap_slope_with_pressure_meV_per_GPa": -53.6, "gap_slope_with_log_volume_eV": 1.97, "least_direct_gap_slope_with_log_volume_eV": 1.85, "hydrostatic_bulk_modulus_GPa": 36.8}, "structure": {"cell": {"a": 20.895, "b": 4.782, "c": 9.597, "beta": 103.52}, "sites": [["Ba", "4i", 0.1607, 0, 0.5899], ["Ba", "4i", 0.1699, 0, 0.0751], ["Ba", "4i", 0.4974, 0, 0.2642], ["Te", "2a", 0, 0, 0], ["Te", "4i", 0.3324, 0, 0.6659], ["Se", "4i", 0.334, 0, 0.1678], ["S", "2c", 0, 0, 0.5]], "relaxed_in": "r²SCAN+rVV10", "starting_structure": "a calculated one from the Alexandria database"}, "ground_state": {"method": "r²SCAN+rVV10", "program": "dft", "energy_above_hull_meV_per_atom": 21, "band_gap_eV": 1.93, "band_gap_with_spin_orbit_eV": 1.71, "magnetic_order": "none"}, "notes_on_the_results": {"notes": ["With 2% less and more volume (steps of 0.02 in ln V), and the shape and atoms relaxed, the pressure changes by +0.77 and −0.70 GPa, which is a bulk modulus of 36.8 GPa. Each 1% of volume changes a by 0.34%, b by 0.33% and c by 0.33%, and the angles too.", "The r²SCAN+rVV10 gap changes by −41 meV when squeezed and by +38 meV when stretched, so dE/d ln V is 1.97 eV and dE/dP is −53.6 meV per GPa.", "The least direct gap changes by −38 meV when squeezed and by +36 meV when stretched, so its dE/d ln V is 1.85 eV and its dE/dP is −50.3 meV per GPa."]}, "run_times": {"this_property": ["r²SCAN+rVV10 relaxation in a fixed cell, 7 runs (12 atoms, 96 k-points): from 13 s (1 step) to 27 s (3 steps) on 16 vCPUs (AMD EPYC), summing to 2.4 min.", "r²SCAN+rVV10 single point with band energies, 3 runs (12 atoms, 24 k-points, bands at 27 k-points): 8 to 11 s each on 16 vCPUs (AMD EPYC), summing to 29 s.", "Together these used 47 vCPU-minutes."]}}